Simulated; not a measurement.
{"material": "A free film of polar orthorhombic (Pca2₁) Hf0.5Zr0.5O2 with (101) faces, 4 layers of cations thick, in a 1×2 cell, at its crystal's own lattice, with 1 × (O²⁻ added on the polarisation's positive face and O²⁻ taken off on its negative one) in the cell", "series": ["A free film of polar orthorhombic (Pca2₁) Hf0.5Zr0.5O2 with (101) faces, in a 1×2 cell, at its crystal's own lattice, with 1 × (O²⁻ added on the polarisation's positive face and O²⁻ taken off on its negative one) in the cell. What changes is the thickness.", "A free film of a compound in the phase polar orthorhombic (Pca2₁) with (101) faces, 4 layers of cations thick, in a 1×2 cell, at its crystal's own lattice, with 1 × (O²⁻ added on the polarisation's positive face and O²⁻ taken off on its negative one) in the cell. What changes is the compound."], "method": "Plane-wave PAW DFT in VASP 6.6.1, with static nuclei and a 600 eV cutoff, on a neutral periodic film of Zr8Hf8O32 with 14 Å of vacuum and a dipole correction. It was cut from the crystal's r²SCAN+rVV10 structure (indexed on a cell of 5.248, 5.039 and 5.061 Å at 90.0°, 90.2° and 90.0°), with a face of 5.039 × 14.608 Å at 90.0°. Hf and Zr fill alternate planes, which cross the film. Energies are on a 2×1 k-mesh that is shifted off Γ. Levels are on a 2×1 one with Γ, which can miss a band's edge, and so are HSE06's energies, as differences from r²SCAN+rVV10's. One-shot HSE06 is HSE06's energy and levels on r²SCAN+rVV10's orbitals, without self-consistency. There is no vibrational energy, substrate or electrode. The learned potential PET-MAD, with an electrostatic term of ours, relaxed 738 arrangements of a face on 1 cut of the crystal, with the inside held, and then 29 whole films. It also relaxed 10 starts made from the forms that like films take at another thickness or strain, in a smaller cell or in a like compound, or from its own with Hf and Zr exchanged. This film comes from such a start. With steps from PET-MAD, r²SCAN+rVV10 relaxed 8 structures, and this is the lowest that keeps the phase. The others ended -0.13, -0.14, +0.29, +0.49, +0.57, -0.93 and -1.02 eV from it. No larger cell was searched, and no other phase unless this film or a like one fell into it. Its cations were cut only as they can be in the face's smallest cell. Every atom was free, with no symmetry. The other functionals' values are single points on that structure and on its crystal's. By our own marks, a film keeps its phase if at most a twentieth of its middle layers' bonds break, as few are new, and as vectors they lie within 0.35 Å of the crystal's on average. A bond that moves by over 1.2 Å counts as broken.", "known_errors": ["We have no measured energy for this sort of ending.", "The crystals' ionisation energies in HSE06, one-shot or self-consistent, against 9 from photoemission on oxides and GaN: 7% off on average (our mark is 10%), and 3 are too large in size; the changes between them are 71% off (mark 50%), and 24 of 27 go the right way. This missed our marks.", "A search with twice the effort, from another seed, found a lower form, by over 0.02 J/m², in 3 of 34 films with an ending or moved ions that keep their phase. The largest gain was 0.09 J/m², or 8% of their mean surface energy.", "The records give the forms so found, but a film with no such start may have missed as much.", "In PBEsol, Quantum ESPRESSO's energies for each area differ from VASP's by 1.1% on average, in 82 of our bare films.", "On average over the 306 of our bare Hf0.5Zr0.5O2 films that had both, one-shot HSE06 differs from self-consistent HSE06 by 0.2% in the energy for each area, +0.05 eV (+0.6%) in the ionisation energy and +0.13 eV (+2.4%) in the gap."], "doubts": ["Some of these results are doubtful; see the notes after them."], "thickness_at_the_crystal's_density_nm": 0.73, "r²SCAN+rVV10_phase": "Of the 62 bonds that its middle has as cut, it has broken 0, and it has made 0 new. As vectors they lie 0.32 Å from the crystal's. The coordination there is 6.4. So it keeps its phase. It is only metastable, as another film that was found lies 1.02 eV a cell (64 meV per cation) lower in r²SCAN+rVV10, at the same lattice. Of the 62 bonds that that one's middle has as cut, it has broken 11, and it has made 5 new. As vectors they lie 0.73 Å from the crystal's. The coordination there is 6.0. So it has left its phase, as it was cut.", "energies": {"about": "The film's energy over that of its crystal, for the area of its two faces, so it's their mean.", "surface_energy_J_per_m2": {"r²SCAN+rVV10": 2.007, "r²SCAN": 1.765, "PBEsol": 1.662, "LDA": 1.919, "one-shot HSE06": 1.649, "HSE06": 1.644, "spread_as_percent_of_the_main_value": 18}, "the_compound's_usual_phase": "monoclinic (P2₁/c)", "the_film's_energy_over_that_phase's_crystal_meV_per_cation": {"r²SCAN+rVV10": 1191.5, "r²SCAN": 1068.3, "PBEsol": 1009.7, "LDA": 1145.5, "one-shot HSE06": 1013.0, "HSE06": 1010.9}, "its_own_crystal's_part_of_that_meV_per_cation": {"r²SCAN+rVV10": 38.7, "r²SCAN": 54.6, "PBEsol": 55.2, "LDA": 43.3, "one-shot HSE06": 66.1, "HSE06": 66.5}, "energy_of_the_change_from_the_bare_film_eV": {"for": "each pair of charges", "r²SCAN+rVV10": -0.605, "r²SCAN": -0.647, "PBEsol": -0.406, "LDA": 0.026, "one-shot HSE06": -0.438, "HSE06": -0.422, "methods_agree_on_the_sign": "too close to tell"}}, "r²SCAN+rVV10_stress": {"about": "The film's stress beyond its crystal's, as the mean of its two faces. It's positive where a face would shrink, and x is along the cell's first axis.", "surface_stress_N_per_m": {"xx": -0.58, "yy": 5.61, "xy": -0.97}}, "r²SCAN+rVV10_polarisation": {"the_crystal's_bound_charge_by_formal_charges": "1.73 e on each face of the cell (38 μC/cm²), positive on the bottom", "opposite_charge_of_the_moved_ions_e": 2, "cations'_mean_shift_against_the_anions_along_x_y_and_the_normal_A": {"in_the_crystal": [0.0, -0.211, -0.197], "in_the_film's_middle": [-0.025, -0.232, -0.281]}, "about_that_shift": "The film's is only rough, and can be about 0.1 Å off. It's taken from the anions that are bonded to its middle cations, so it weighs them unevenly and takes in the next layers too."}, "levels_eV": {"the_top's_vacuum_over_the_bottom's": {"r²SCAN+rVV10": -0.02, "r²SCAN": -0.02, "PBEsol": -0.04, "LDA": -0.03, "HSE06": -0.02}, "about_the_edges": "Against the vacuum beside each face. The film's own edges are its last filled and first empty levels, wherever in the film they lie. The crystal's edges are those of the bulk, placed by the mean potential at the middle layers' cations, so they leave out surface states and confinement.", "the_film's_own_edges": {"r²SCAN+rVV10": {"top": {"ionisation_energy": 6.14, "electron_affinity": 2.71}, "bottom": {"ionisation_energy": 6.16, "electron_affinity": 2.73}, "gap": 3.43}, "one-shot HSE06": {"top": {"ionisation_energy": 6.9, "electron_affinity": 2.37}, "bottom": {"ionisation_energy": 6.92, "electron_affinity": 2.39}, "gap": 4.53}, "HSE06": {"top": {"ionisation_energy": 6.84, "electron_affinity": 2.43}, "bottom": {"ionisation_energy": 6.86, "electron_affinity": 2.44}, "gap": 4.41}}, "the_crystal's_edges": {"r²SCAN+rVV10": {"top": {"ionisation_energy": 6.92, "electron_affinity": 2.42}, "bottom": {"ionisation_energy": 6.94, "electron_affinity": 2.44}, "gap": 4.5}, "one-shot HSE06": {"top": {"ionisation_energy": 7.67, "electron_affinity": 1.95}, "bottom": {"ionisation_energy": 7.69, "electron_affinity": 1.97}, "gap": 5.72}, "HSE06": {"top": {"ionisation_energy": 7.62, "electron_affinity": 1.99}, "bottom": {"ionisation_energy": 7.64, "electron_affinity": 2.01}, "gap": 5.63}}, "change_in_the_crystal's_ionisation_energy_from_the_bare_film_as_the_faces'_mean": {"r²SCAN+rVV10": 0.54, "one-shot HSE06": 0.54, "HSE06": 0.54, "methods_agree_on_the_sign": "yes"}}, "r²SCAN+rVV10_structure": {"about": "Coordinations are Hoppe's effective ones, with their weighted bond lengths. An anion's charge is Bader's, with its hydrogens'. A face's anions are those down to 1.2 Å under its outer layer of cations.", "space_group_within_0.05_A": "P1", "its_cut_leaves_two_like_faces": false, "the_crystal": {"coordination": 6.8, "bond_A": 2.139, "bader_charge_e": 2.67, "anions": ["8 O on 3 cations at 2.11 Å, -1.33 e", "8 O on 4 cations at 2.18 Å, -1.34 e"]}, "layers_of_cations_from_the_top": {"coordination": [4.8, 6.3, 6.5, 4.7], "bond_A": [2.066, 2.138, 2.147, 2.05], "bader_charge_e": [2.59, 2.66, 2.64, 2.57]}, "spacings_between_them_A": [1.685, 1.884, 1.638], "their_changes_from_the_crystal's_percent": [-7.3, 3.6, -9.9], "each_face's_anions_and_any_foreign_ones_inside": {"top": ["3 O on 2 cations at 2.02 Å, -1.27 e", "6 O on 3 cations at 2.13 Å, -1.30 e"], "bottom": ["3 O on 2 cations at 2.01 Å, -1.25 e", "5 O on 3 cations at 2.17 Å, -1.33 e"]}, "cell_A": [[5.039, 0.0, 0.0], [0.0, 14.608, 0.0], [0.0, 0.0, 21.3]], "fractional_positions": {"O": "0.8542 0.4981 0.6715; 0.6977 0.0196 0.6536; 0.5172 0.2522 0.6340; 0.5752 0.7416 0.6325; 0.0837 0.8230 0.6321; 0.9987 0.2819 0.6227; 0.4405 0.5090 0.6134; 0.1319 0.1145 0.5873; 0.0627 0.6268 0.5795; 0.4631 0.8891 0.5514; 0.9165 0.4405 0.5465; 0.9262 0.9476 0.5464; 0.4554 0.3749 0.5429; 0.5688 0.1308 0.5352; 0.5257 0.6361 0.5327; 0.9193 0.7666 0.5101; 0.9267 0.2550 0.5038; 0.4403 0.7803 0.4619; 0.0964 0.0948 0.4592; 0.4489 0.2667 0.4542; 0.5625 0.5034 0.4494; 0.0560 0.5893 0.4469; 0.5533 0.0056 0.4463; 0.1061 0.9185 0.4343; 0.1026 0.4143 0.4313; 0.8554 0.7734 0.3890; 0.8626 0.2714 0.3829; 0.4398 0.6496 0.3707; 0.3954 0.1557 0.3607; 0.8768 0.0719 0.3541; 0.3775 0.4056 0.3309; 0.3261 0.9037 0.3285", "Zr": "0.7257 0.3890 0.6248; 0.7503 0.8878 0.6237; 0.2587 0.5116 0.5310; 0.2689 0.0170 0.5237; 0.7167 0.6628 0.4479; 0.7324 0.1472 0.4288; 0.2399 0.7984 0.3796; 0.2504 0.2894 0.3736", "Hf": "0.7168 0.6099 0.6220; 0.7660 0.1453 0.6167; 0.2652 0.7533 0.5613; 0.2736 0.2453 0.5546; 0.7539 0.8813 0.4709; 0.7586 0.3653 0.4692; 0.2964 0.5165 0.3833; 0.2266 0.0263 0.3728"}}, "notes_on_the_results": {"doubts": ["Any faces with which it leaves its phase are passed over, so its faces needn't be those that it has at other thicknesses.", "The bare film that its change counts from is only metastable, 0.17 J/m² over one that has left the phase, in r²SCAN+rVV10.", "Its polar shift is only rough, and can be off by up to 40% of the crystal's. It's taken from its middle cations' bonded anions alone, as the film is too thin or too rearranged for their whole cages.", "No barrier towards the lower film was calculated, so this one may only rest on a shoulder on the way there."]}, "run_times": ["a crystal's r²SCAN+rVV10 relaxation in VASP, with steps from PET-MAD, 5 runs (12 to 24 atoms): 246 to 776 s each on 16 vCPUs (AMD EPYC, Intel Xeon).", "a search of the faces with the learned potential PET-MAD, 5 runs (24 to 48 atoms): 111 to 596 s each on 16 vCPUs (AMD EPYC, Intel Xeon).", "a film's r²SCAN+rVV10 relaxation in VASP, with steps from PET-MAD, 9 runs (48 atoms): 453 to 2,156 s each on 16 vCPUs (AMD EPYC, Intel Xeon).", "relaxations with the learned potential PET-MAD, 6 runs (24 to 48 atoms): 27 to 95 s each on 8 vCPUs (AMD EPYC, Intel Xeon).", "a film's single points in VASP, in r²SCAN+rVV10, r²SCAN, PBEsol and the LDA, with Bader's charges by critic2 (48 atoms): 793 s on 16 vCPUs (AMD EPYC).", "a film's one-shot HSE06 single point in VASP, after one in r²SCAN+rVV10, 2 runs (24 to 48 atoms): 172 to 589 s each on 16 vCPUs (AMD EPYC, Intel Xeon).", "a film's HSE06 single point in VASP, after one in r²SCAN+rVV10 (48 atoms): 2,344 s on 32 vCPUs (AMD EPYC).", "a crystal's single points in VASP, in r²SCAN+rVV10, r²SCAN, PBEsol and the LDA, with Bader's charges by critic2, 3 runs (12 to 24 atoms): 169 to 322 s each on 16 vCPUs (AMD EPYC).", "a crystal's one-shot HSE06 single point in VASP, after one in r²SCAN+rVV10 (24 atoms): 235 s on 16 vCPUs (AMD EPYC).", "a crystal's HSE06 single point in VASP, after one in r²SCAN+rVV10, 4 runs (12 to 24 atoms): 929 to 3,239 s each on 32 vCPUs (AMD EPYC).", "a crystal's one-shot HSE06 single point in VASP, after one in r²SCAN+rVV10, 3 runs (12 atoms): 174 to 288 s each on 8 vCPUs (AMD EPYC).", "a film's r²SCAN+rVV10 relaxation in VASP, with steps from PET-MAD, 3 runs (24 atoms): 309 to 448 s each on 8 vCPUs (AMD EPYC, Intel Xeon).", "a film's single points in VASP, in r²SCAN+rVV10, r²SCAN, PBEsol and the LDA, with Bader's charges by critic2 (24 atoms): 334 s on 8 vCPUs (AMD EPYC).", "a film's HSE06 single point in VASP, after one in r²SCAN+rVV10 (24 atoms): 1,622 s on 16 vCPUs (AMD EPYC).", "a crystal's single points in VASP, in r²SCAN+rVV10, r²SCAN, PBEsol and the LDA, with Bader's charges by critic2 (12 atoms): 143 s on 8 vCPUs (Intel Xeon)."]}